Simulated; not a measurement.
{"series": "Nb at charge +2 in amorphous films", "what_changes": "the film", "about": "These values are gathered from the members' own records, and the series may have further members that aren't given here. A pair of members is compared in the methods that have both. The methods disagree on it if two put it in opposite orders, each by more than any stated margin, and it's otherwise too close to tell if one is within that margin. Signs are counted likewise. A percentage is null where the mean size is within the margin. Agreement between methods doesn't show that they're right.", "quantities": [{"quantity": "the barrier to moving 10 Å from the lowest site, in eV", "methods_and_checks": ["Plane-wave PAW DFT, at Γ, as means over one to four periodic amorphous cells. The cells were quenched by a learned potential, or built by bond switching with an assumed chemistry and annealed by one, and then relaxed by DFT. r²SCAN found the structures. The other methods are single points at its lowest sites and its one or two highest tops, and may themselves prefer others. DD-PBE0 is PBE0 with 1/ε∞ of exact exchange. The guest is one added atom, and a charge is the whole cell's. The barriers missed their check, as singly charged ions' barriers in SiO₂ and As₂Se₃ were about a quarter too low, and most other films and charges are unchecked. Cells scatter by about 20%, and barriers over 2.8 eV are usually too high, as lower chains are missed."], "members": [{"member": "amorphous AlN", "note": "r²SCAN's cells give 3.48, 3.93 and 3.42. Some have doubts on their state or path.", "r²SCAN": 3.61, "r²SCAN+rVV10": 3.6, "PBEsol": 3.42, "HSE06": 3.61, "DD-PBE0": 3.61}, {"member": "amorphous Al₂SiO₅", "note": "r²SCAN's cells give 3.29 and 2.45.", "r²SCAN": 2.87, "r²SCAN+rVV10": 2.89, "PBEsol": 2.57, "HSE06": 2.73, "DD-PBE0": 2.75}, {"member": "amorphous Na₂Si₂O₅", "note": "r²SCAN's cells give 3.93 and 3.11. Some have doubts on their state or path.", "r²SCAN": 3.52, "r²SCAN+rVV10": 3.49, "PBEsol": 3.73, "HSE06": 3.54, "DD-PBE0": 3.4}], "agreement": {"margin": 0.15, "all methods": {"on_each_member's_sign": {"agree": 3, "disagree": 0}, "on_each_pair's_order": {"agree": 2, "disagree": 1}}, "r²SCAN+rVV10 against r²SCAN": {"on_each_member's_sign": {"agree": 3, "disagree": 0}, "on_each_pair's_order": {"agree": 2, "disagree": 0, "too_close_to_tell": 1}, "mean_difference": -0.00667, "mean_absolute_difference_as_percent_of_the_mean_size": 0.6, "mean_absolute_difference_in_changes_between_members_as_percent_of_their_mean_size": 6.8}, "PBEsol against r²SCAN": {"on_each_member's_sign": {"agree": 3, "disagree": 0}, "on_each_pair's_order": {"agree": 2, "disagree": 0, "too_close_to_tell": 1}, "mean_difference": -0.0933, "mean_absolute_difference_as_percent_of_the_mean_size": 7.0, "mean_absolute_difference_in_changes_between_members_as_percent_of_their_mean_size": 68.9}, "HSE06 against r²SCAN": {"on_each_member's_sign": {"agree": 3, "disagree": 0}, "on_each_pair's_order": {"agree": 2, "disagree": 0, "too_close_to_tell": 1}, "mean_difference": -0.04, "mean_absolute_difference_as_percent_of_the_mean_size": 1.6, "mean_absolute_difference_in_changes_between_members_as_percent_of_their_mean_size": 21.6}, "DD-PBE0 against r²SCAN": {"on_each_member's_sign": {"agree": 3, "disagree": 0}, "on_each_pair's_order": {"agree": 2, "disagree": 0, "too_close_to_tell": 1}, "mean_difference": -0.08, "mean_absolute_difference_as_percent_of_the_mean_size": 2.4, "mean_absolute_difference_in_changes_between_members_as_percent_of_their_mean_size": 16.2}}}]}